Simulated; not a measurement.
{"material": "amorphous Si₄O₅N₂", "defect": "interstitial Li", "method": "These results are calculated by density functional theory, in the hybrid HSE06 unless a key names another functional. The film is modelled by 6 periodic cells, with no surface, which were chosen from 32 for a low energy, a wide gap and few dangling bonds. First learned NEP potentials quenched them from the melt at about 4 K/ps and a chosen density, with springs against gas molecules, and the learned PET-MAD-S 1.6 annealed those. r²SCAN then aged each by keeping whichever of over 100 local disturbances lowered it, and r²SCAN+rVV10 relaxed it to zero stress. Plain r²SCAN then relaxed its atoms once more. Each site is a random hollow of a cell. The film only relaxes about the defect, and isn't melted or annealed with it, so an impurity that was there during growth may be bonded otherwise. The search can move the defect by a bond or more, and to another place at each charge. Our plane-wave PAW DFT code relaxed each charge at fixed volume and spin, first in r²SCAN (500 eV) from distorted starts and from the neighbouring charges' structures, and then in HSE06 (450 eV) from the best of those, at the k-point (¼, ¼, ¼), with Γ too for the band edges. Spin–orbit coupling and zero-point motion are left out. Charged cells have Kumagai and Oba's correction, and vertical levels that of Gake et al., both in our own code, with the film's dielectric constants from perturbation theory in r²SCAN, at Γ in one to three of its cells.", "known_error": "In our tests, mostly on vacancies, H and main-group guests in oxides and nitrides, a site's thermodynamic level in HSE06 moved by 0.05 eV in VASP at the same structures (root mean square), by 0.2 in a cell four times as large, and by 0.2 with 60% more starts, which moved a mean of six sites by 0.1. Most hardly moved, and a few by 1 eV or more. Those starts moved HSE06's vertical levels by 0.4 eV, and formation energies in both HSE06 and r²SCAN by 0.2, apart from two sites in Si₃N₄. Where we compared them, HSE06's gaps of such cells lay from about 1.5 eV under measured ones (SiO₂ and AlN) to about 1 over (Nb₂O₅), so whether a level near an edge is in a real film's gap isn't settled.", "check_against_measurements": "We found no measured level of an identified defect in an amorphous nitride. In HSE06, eleven vertical levels in amorphous oxides were 0.9 eV from measured absorption, photoemission and detrapping energies (root mean square), which misses our bar of 0.6, though an absorption also has the attraction that these leave out. The error in a change was 1.2 eV, against 2.1 for predicting none. HSE06's thermodynamic levels in two silicate glasses failed against redox potentials in melts: under 80% of pairs were in order, and changes were worse than predicting none. A melt compensates each charge and these cells don't, and the errors follow the defect's charge, by about 1 eV for each unit.", "warnings": ["Some of these results are doubtful; see the notes after them."], "definitions": "A level is the Fermi level at which two relaxed charges are equal in energy, whatever barrier lies between them. A vertical level keeps the atoms of its first charge, and has no attraction between electron and hole. Each method's edges are its own highest filled and lowest empty levels of the same cell with nothing added. They can be tail states, and they and the film's own traps can lie on the miscoordinated atoms that a fast quench leaves. U is the level at which a charge gains an electron less that at which it loses one. It is given only at sites where every carrier is on or beside the defect, and the spin on the Li changes in both steps with no bond between anions made or broken, so its mean needn't be the difference of the mean levels. A carrier counts as spread if under about half of it lies in a sphere of 15 atoms' volume. So small a cell can't hold a shallow, hydrogen-like state. A state with no unpaired electron is spin-restricted. Each method has its own state of each charge, which is the lowest that it found, except that one with a spread carrier has to be 0.7 eV lower to count, and one with a carrier trapped elsewhere 0.5 eV. Charges that weren't tried can be lower, as the film itself can trap further carriers. A bond is any contact within 0.45 Å of the covalent radii's sum that no third atom bridges at over 80°. Formation energies have the Fermi level at the method's own valence edge, and exchange atoms with bcc Li. They leave out what the glass itself gained, where undoing the defect shows a gain. If the Li held all the change, its formal valence would be the charge. An atom's spin or share is that in its Voronoi cell.", "charges_tried": ["+1", "0"], "site": "5 of 6", "place_angstrom": [3.93, 9.69, 7.45], "the_host_cells_atoms_by_number_of_bonds_in_r2scan": {"N": {"2": 1, "3": 19}, "O": {"2": 49, "3": 1}, "Si": {"4": 40}}, "structure_before_relaxing_made_from_the_r2scan_host": {"lattice_angstrom": [[11.436, -0.091, 0.064], [-0.092, 11.406, 0.148], [0.065, 0.148, 11.152]], "positions_angstrom": {"N1": [10.45, 8.49, 7.92], "N2": [9.74, 11.21, 1.17], "N3": [2.96, 6.52, 1.05], "N4": [5.6, 7.33, 1.32], "N5": [2.16, 5.39, 9.82], "N6": [3.51, 3.82, 0.92], "N7": [4.33, 5.38, 3.16], "N8": [11.22, 1.05, 9.98], "N9": [2.45, 9.31, 1.1], "N10": [0.33, 5.61, 5.06], "N11": [7.03, 7.51, 9.93], "N12": [4.31, 1.19, 1.29], "N13": [8.2, 6.93, 7.5], "N14": [7.2, 0.73, 1.1], "N15": [5.28, 9.98, 1.99], "N16": [6.26, 11.31, 6.02], "N17": [2.19, 2.65, 9.19], "N18": [9.1, 6.66, 4.91], "N19": [1.09, 6.95, 7.54], "N20": [9.8, 6.37, 9.81], "O21": [4.19, 5.6, 5.84], "O22": [6.23, 3.07, 0.58], "O23": [2.22, 8.06, 9.94], "O24": [4.86, 5.73, 10.52], "O25": [0.94, 4.33, 7.57], "O26": [7.29, 8.11, 3.23], "O27": [6.69, 2.39, 7.07], "O28": [11.41, 8.08, 5.4], "O29": [8.11, 5.45, 2.86], "O30": [5.93, 6.0, 7.82], "O31": [3.61, 6.83, 8.09], "O32": [10.62, 11.05, 7.28], "O33": [7.74, 1.95, 4.75], "O34": [1.38, 9.65, 6.94], "O35": [5.77, 0.77, 3.4], "O36": [5.89, 3.79, 4.95], "O37": [8.21, 4.31, 6.11], "O38": [3.22, 10.98, 3.24], "O39": [0.96, 0.05, 1.4], "O40": [11.27, 3.72, 9.96], "O41": [10.38, 4.05, 3.48], "O42": [2.35, 0.18, 10.29], "O43": [8.47, 3.08, 1.95], "O44": [10.83, 7.11, 2.96], "O45": [11.01, 2.24, 1.1], "O46": [3.73, 8.16, 3.11], "O47": [1.71, 4.38, 3.02], "O48": [0.44, 7.33, 0.61], "O49": [10.23, 5.76, 7.17], "O50": [0.22, 10.03, 10.8], "O51": [4.71, 2.51, 9.94], "O52": [1.6, 0.58, 7.84], "O53": [6.08, 8.7, 7.55], "O54": [3.87, 2.71, 3.37], "O55": [4.31, 1.54, 7.54], "O56": [10.2, 5.16, 1.26], "O57": [7.99, 11.05, 3.52], "O58": [0.58, 2.87, 4.9], "O59": [8.27, 10.01, 7.29], "O60": [7.67, 9.54, 1.24], "O61": [1.11, 0.33, 5.26], "O62": [4.05, 4.14, 7.96], "O63": [9.16, 7.47, 0.86], "O64": [9.38, 10.39, 9.61], "O65": [6.46, 6.28, 4.73], "O66": [7.49, 5.68, 11.44], "O67": [6.15, 11.28, 8.44], "O68": [10.83, 0.9, 3.4], "O69": [8.9, 2.52, 10.7], "O70": [1.83, 1.58, 3.05], "Si71": [0.71, 1.43, 4.19], "Si72": [5.82, 1.01, 7.18], "Si73": [3.29, 4.06, 2.65], "Si74": [7.16, 3.13, 5.7], "Si75": [1.98, 7.77, 0.42], "Si76": [6.14, 6.56, 11.08], "Si77": [6.46, 8.71, 1.93], "Si78": [10.53, 6.76, 1.38], "Si79": [0.43, 4.24, 4.03], "Si80": [8.2, 10.95, 1.85], "Si81": [5.21, 5.24, 4.64], "Si82": [10.77, 6.86, 4.54], "Si83": [9.67, 10.0, 8.05], "Si84": [0.43, 5.59, 6.76], "Si85": [7.76, 6.69, 3.84], "Si86": [3.83, 2.69, 8.61], "Si87": [10.4, 10.98, 10.72], "Si88": [9.7, 7.01, 8.34], "Si89": [2.21, 6.85, 8.86], "Si90": [10.54, 2.49, 10.7], "Si91": [0.77, 11.15, 6.87], "Si92": [4.67, 2.62, 0.38], "Si93": [5.69, 0.29, 1.81], "Si94": [3.62, 9.64, 2.38], "Si95": [8.71, 5.83, 6.33], "Si96": [0.4, 8.38, 6.9], "Si97": [3.38, 1.22, 2.77], "Si98": [1.27, 4.06, 9.17], "Si99": [7.68, 2.35, 0.74], "Si100": [6.68, 10.19, 7.3], "Si101": [4.44, 5.62, 7.44], "Si102": [7.05, 0.5, 4.37], "Si103": [8.53, 6.79, 10.74], "Si104": [6.75, 7.35, 8.24], "Si105": [4.18, 6.84, 2.22], "Si106": [1.48, 10.52, 0.4], "Si107": [1.43, 1.13, 9.33], "Si108": [9.27, 4.42, 2.36], "Si109": [3.35, 5.38, 11.11], "Si110": [11.04, 0.76, 1.8], "Li111": [3.93, 9.69, 7.45]}}, "gap_in_hse06_ev": 5.08, "gap_in_r2scan_ev": 4.14, "levels": [{"charges": "+1/0", "above_valence_edge_in_hse06_ev": 3.52, "below_conduction_edge_in_hse06_ev": 1.57, "above_valence_edge_in_r2scan_ev": 2.75, "notes_on_hse06": ["Here the spin changes on the atoms beside the Li, and hardly on the Li itself."]}], "vertical_levels": [{"from_charge": "0", "to_charge": "+1", "above_valence_edge_in_hse06_ev": 0.99, "below_conduction_edge_in_hse06_ev": 4.1}], "states_in_hse06": [{"charge": "+1", "unpaired_electrons": 0, "lowest_of_the_charges_tried_at_fermi_levels": "below 3.52 eV", "formation_energy_in_r2scan_ev": -2.92, "correction_included_in_hse06_ev": 0.43, "bonds_of_the_added_Li": "O at 2.09, O at 2.13, O at 2.14 Å", "other_minima": [{"uncorrected_energy_over_this_in_hse06_ev": 0.23, "unpaired_electrons": 0}], "unpaired_electrons_tried_in_either_method": [0], "starts": {"HSE06": 2, "r²SCAN": 8}, "largest_force_ev_per_angstrom": 0.022, "relaxed_positions_of_atoms_that_moved_over_0.15_angstrom": {"O51": [4.63, 2.29, 9.95], "O67": [5.95, 11.27, 8.45], "Li111": [4.41, 11.58, 9.82]}}, {"charge": "0", "unpaired_electrons": 1, "carriers": "on or beside the defect", "lowest_of_the_charges_tried_at_fermi_levels": "above 3.52 eV", "formation_energy_in_r2scan_ev": -0.17, "bonds_of_the_added_Li": "O at 1.89, O at 1.96, O at 2.09 Å", "atoms_with_most_spin": [{"atom": "Si72", "spin": 0.6, "from_the_added_atom_angstrom": 2.7, "bonds": "O at 1.68, O at 1.73, O at 1.76, N at 1.98 Å"}, {"atom": "N16", "spin": 0.13, "from_the_added_atom_angstrom": 4.1, "bonds": "Si at 1.68, Si at 1.68, Si at 1.98 Å"}], "unpaired_electrons_tried_in_either_method": [1], "starts": {"HSE06": 1, "r²SCAN": 20}, "largest_force_ev_per_angstrom": 0.035, "relaxed_positions_of_atoms_that_moved_over_0.15_angstrom": {"N16": [6.41, 11.06, 5.81], "O27": [6.41, 2.22, 6.91], "O32": [10.48, 11.02, 7.31], "O34": [1.26, 9.68, 7.03], "O39": [1.07, 0.21, 1.27], "O42": [2.41, 0.14, 10.12], "O52": [1.45, 0.69, 7.77], "O53": [6.02, 8.55, 7.44], "O55": [4.09, 1.45, 7.81], "O59": [8.09, 9.97, 7.6], "O61": [0.95, 0.26, 5.26], "O67": [5.61, 11.07, 8.09], "Si72": [5.39, 0.88, 6.76], "Si91": [0.61, 11.15, 6.89], "Si100": [6.55, 10.07, 7.17], "Li111": [4.06, 11.3, 9.15]}}], "notes_on_the_results": {"warnings": ["HSE06 often shares a hole between two O in silica, as at five of our six sites of Al there, where spin resonance finds it on one."]}}